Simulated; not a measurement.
{"formula": "Y4IrPd2", "space_group": "R-3m", "property": "orbital make-up of the electronic states", "method": {"name": "r²SCAN, with Löwdin's projections of the states", "program": "our DFT code", "known_error": "In our tests on 61 crystals, our DFT code and VASP agreed within 0.05 eV on a centre and 1 point on a share nine times in ten, but another choice of orbitals often changes a share by 10 to 60% of itself, and typically moves a centre by 0.1 eV, or by 0.3 for an early metal's d and 0.7 for a metal's p."}, "notes": ["Our DFT code projects the states on free atoms' orbitals, made orthogonal by Löwdin's method, and our own script averages over energy, so counts and shares are approximate.", "A shell's centre is the mean energy of the middle 80% of its filled states, over all its element's atoms, and its marks are the means around their 10% and 90% points. Its count includes its share of the bonds, so a formally empty shell has one too.", "Energies are from the Fermi level, and states are counted down to −12 eV, or −17 for Y 4d. A shell may have gaps between its marks, so its centre is a mean and needn't be a level. Weight in a distant band can pull a mark far out, and the centre too.", "Densities of states are of both spins, and are converged to about 5%, except beside narrow peaks and in dips. Those at the Fermi level are averaged over about 0.1 eV, so beside a steep edge they take in its tail.", "The rest of the states lies in shells that aren't named, such as most elements' outer s, or in no orbital, as between the atoms. Most metals' empty p shells aren't projected on, so their neighbours' counts and shares take in part of that weight.", "The d shell of Y is wide enough to take in part of the neighbours' states, so its weight in the filled states and at the Fermi level can be too high.", "These states are calculated without spin–orbit coupling, which would split Ir 5d."], "values": {"filled_shells": {"Y 4d": {"electrons_per_atom": 2.0, "centre_eV": -2.3, "lower_mark_eV": -4.2, "upper_mark_eV": -0.4}, "Ir 5d": {"electrons_per_atom": 8.1, "centre_eV": -2.66, "lower_mark_eV": -4.0, "upper_mark_eV": -1.8}, "Pd 4d": {"electrons_per_atom": 9.3, "centre_eV": -3.64, "lower_mark_eV": -4.1, "upper_mark_eV": -2.7}}, "states_at_the_fermi_level_per_eV_per_atom": 0.4, "mean_states_per_eV_per_atom_in_ranges_from_the_fermi_level": {"−1.5 to 0 eV": 0.48, "−0.3 to 0 eV": 0.42, "0 to 0.3 eV": 0.51, "0 to 1.5 eV": 0.81}, "shares_at_the_fermi_level_percent": {"Y 4d": 60, "Pd 4d": 8, "Ir 5d": 6, "the rest": 26}, "states_at_the_fermi_level_per_eV_per_atom_of_its_element": {"Y 4d": 0.42, "Ir 5d": 0.17, "Pd 4d": 0.11}}, "structure": {"cell": {"a": 4.868, "c": 24.16}, "sites": [["Y", "6c", 0, 0, 0.1226], ["Y", "6c", 0, 0, 0.3734], ["Ir", "3a", 0, 0, 0], ["Pd", "6c", 0, 0, 0.2496]], "relaxed_in": "r²SCAN", "starting_structure": "a calculated one from the Alexandria database"}, "ground_state": {"method": "r²SCAN", "program": "our DFT code", "energy_above_hull_meV_per_atom": 77, "magnetic_order": "none"}, "notes_on_the_results": {"notes": ["Within 1.5 eV of the Fermi level the density of states, per eV and atom and averaged over about 0.1 eV, is highest (1.15) at +0.75 eV. Within 1.5 eV of the Fermi level it is lowest (0.26) at the lower end of that range."]}, "run_times": {"this_property": ["Our DFT code, r²SCAN single point with density of states (7 atoms, 9×9×9 k-mesh, 16×16×16 k-mesh for the density of states): 23 s on 16 vCPUs (AMD EPYC)."]}}